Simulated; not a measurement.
{"material": "amorphous In₁₀Ge₅S₈₅", "family": "infrared chalcogenide glasses", "design": {"base": "S", "second": "Ge", "second_percent": 5, "third": "In", "third_percent": 10, "fourth": null, "fourth_percent": 0}, "nominal_atomic_percent": {"Ge": 5.0, "In": 10.0, "S": 85.0}, "method": "One cell of this glass. A learned potential (a NEP) made a melt of about 100 atoms at 1400 K. The DFT code then cooled it on r²SCAN+rVV10's own forces, from 1200 to 300 K at 14 K/ps under 0.3 GPa, at Γ, with large-core PAW datasets, a cutoff of 300 eV, a smearing of 0.15 eV, steps of 7 fs and a loose convergence of the electrons. It then relaxed the atoms and the volume at 0 K, with its usual datasets. One cell's values scatter about the glass's. The load was chosen to bring six trial glasses near their measured densities when a learned potential cooled them. So fast a quench leaves more disorder than a real glass has, and the composition may really crystallise or unmix. The DFT code calculated the cells in r²SCAN+rVV10 at Γ, without spin. A cell counts as relaxed if no force is over 0.15 eV/Å. A learned potential proposes how the ions follow a strain or a field, and directions in which it slides are pinned. That can leave one cell's modulus a fifth too high. The moduli are Voigt's averages, an upper bound. Neighbours are counted within 0.4 Å of the sum of their covalent radii but not across four-membered rings, and their means are over the atoms. The mean bond length averages each kind of bond's median. The formation energy is from the elements' crystals, in the same build and at the same cutoff but on their own k-meshes, with no correction. The electrons' responses are plain r²SCAN's. ε∞ and the Born charges are by perturbation theory, on a shifted 2×2×2 mesh. The spectrum is the DFT code's, of independent electrons on a 2×2×2 mesh, with the empty bands raised by HSE06's shift. Tauc's line is fitted where α is 100,000 to 400,000 per cm. The index is at 1550 nm, from that spectrum alone. The index leaves out the defects' absorption, below the Tauc gap or under 0.25 eV in r²SCAN. From that cut up to the foot of the range of Tauc's fit, or to 0.2 eV above the cut if that is higher, ε₂ is capped by a curve of Tauc's form, (1 − cut/E)², which is scaled to meet the spectrum there, so that ε₂ falls to zero with no step. That shape is a choice. The cut, and the share of ε₂ that the cap keeps, are the whole glass's. A nearly gapless cell's index can be a fifth from the others'.", "check_against_measurements": "None of these values has been checked against measurements.", "atoms_in_the_cell": {"Ge": 5, "In": 10, "S": 85}, "density_g_per_cm3": 2.598, "youngs_modulus_gpa": null, "mean_coordination": 2.48, "mean_bond_length_angstrom": 2.266, "formation_energy_ev_per_atom": -0.115, "static_dielectric_constant": 7.592, "refractive_index": 2.173, "tauc_gap_ev": 2.167, "bulk_modulus_gpa": null, "shear_modulus_gpa": null, "electronic_dielectric_constant": 5.116, "hse06_gap_between_levels_at_gamma_ev": 1.104, "failures": [], "structure_relaxed_by_dft": {"cubic_cell_side_angstrom": 13.939, "positions_angstrom": {"Ge": [[3.874, 3.649, 12.67], [0.706, 5.019, 13.29], [9.109, 11.329, 5.98], [1.413, 1.838, 5.182], [2.983, 6.984, 7.305]], "In": [[13.474, 13.526, 3.025], [8.934, 5.035, 9.441], [12.987, 3.887, 10.303], [1.891, 1.687, 8.984], [3.54, 6.75, 3.552], [6.887, 6.282, 1.848], [9.597, 5.431, 5.874], [7.39, 2.456, 11.731], [9.941, 0.698, 4.852], [9.298, 8.461, 7.863]], "S": [[6.309, 4.073, 2.764], [12.59, 11.996, 9.609], [8.1, 2.257, 5.348], [7.084, 3.301, 9.321], [13.051, 2.139, 5.746], [6.92, 0.068, 13.835], [4.242, 12.428, 9.61], [0.213, 3.278, 8.318], [3.038, 12.495, 13.628], [1.842, 7.846, 10.335], [7.848, 1.478, 8.559], [7.649, 11.914, 7.542], [1.314, 6.583, 2.369], [1.792, 2.043, 0.248], [9.686, 8.705, 3.844], [4.789, 7.669, 1.261], [0.353, 3.362, 0.865], [1.821, 11.832, 7.343], [5.634, 9.317, 2.321], [4.189, 2.386, 9.609], [13.045, 12.601, 5.53], [9.806, 3.505, 11.67], [2.599, 11.042, 12.19], [7.914, 6.354, 7.518], [7.185, 9.965, 8.101], [11.862, 9.789, 12.686], [1.019, 0.193, 10.79], [11.077, 1.552, 1.029], [8.656, 10.699, 13.137], [11.489, 8.616, 4.819], [13.369, 10.517, 13.772], [3.794, 7.276, 10.44], [12.143, 1.74, 3.981], [6.986, 1.232, 6.753], [5.582, 10.922, 1.132], [10.703, 11.281, 9.236], [9.227, 1.366, 2.029], [10.208, 8.218, 10.282], [6.532, 4.832, 4.698], [1.206, 6.685, 8.741], [11.993, 13.685, 1.0], [10.749, 0.281, 7.295], [7.05, 8.291, 11.47], [12.799, 10.139, 1.857], [2.524, 8.053, 5.465], [11.309, 7.306, 6.407], [11.614, 6.704, 1.788], [12.83, 5.508, 12.121], [8.936, 6.981, 11.206], [1.536, 6.865, 0.354], [10.439, 11.4, 12.542], [8.328, 9.276, 5.314], [8.637, 7.589, 0.773], [10.899, 10.552, 7.279], [10.782, 2.178, 10.385], [10.218, 6.359, 0.313], [10.612, 3.771, 7.48], [4.576, 1.808, 11.545], [2.055, 4.351, 11.617], [13.921, 10.421, 9.712], [6.07, 6.813, 4.409], [4.307, 10.948, 11.067], [3.59, 2.904, 0.828], [12.721, 13.912, 6.959], [2.695, 1.0, 6.712], [5.437, 5.232, 12.434], [4.495, 8.015, 8.642], [8.292, 13.58, 1.337], [1.711, 0.741, 3.345], [0.296, 11.123, 2.869], [7.843, 0.061, 11.972], [3.803, 11.539, 7.81], [9.555, 12.338, 4.11], [11.71, 0.75, 11.541], [9.715, 4.667, 3.55], [7.779, 10.094, 11.264], [0.727, 10.151, 7.8], [3.56, 11.585, 1.41], [3.492, 4.385, 5.06], [3.81, 4.869, 7.026], [11.654, 4.992, 2.959], [11.339, 5.296, 8.775], [1.472, 4.074, 4.826], [6.909, 4.192, 13.474], [13.677, 1.412, 11.825]]}}, "notes_on_the_results": {"why_null": "Values of youngs_modulus_gpa, bulk_modulus_gpa and shear_modulus_gpa that aren't known to be sound are left out."}, "run_times": ["melt and quench on a learned NEP in LAMMPS, and an anneal on PET-MAD-S 1.6, of which only 4 hot melts are used here, 6 runs (100 atoms): 1,281 to 1,359 s each on 4 vCPUs (AMD EPYC).", "r²SCAN+rVV10 dynamics in the DFT code, for one of a quench's four stages, 16 runs (100 atoms): 278 to 492 s each on one H100.", "r²SCAN+rVV10 relaxation, 4 runs (100 atoms): 42 to 96 s each on 8 vCPUs (AMD EPYC).", "r²SCAN optical spectrum and HSE06 levels in the DFT code, 4 runs (100 atoms): 53 to 77 s each on 16 vCPUs (AMD EPYC).", "r²SCAN+rVV10 elastic constants in the DFT code, with the ions' moves proposed by the learned potential PET-MAD-S 1.6, 4 runs (100 atoms): 264 to 420 s each on 16 vCPUs (Intel Xeon).", "r²SCAN response to a field in the DFT code, 3 runs (100 atoms): 14 to 17 s each on one H100.", "r²SCAN+rVV10 force constants in the DFT code, along moves proposed by the learned potential PET-MAD-S 1.6, 3 runs (100 atoms): 119 to 177 s each on 16 vCPUs (AMD EPYC)."]}